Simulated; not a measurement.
{"formula": "Ba2YCu3O6F", "space_group": "Pmmm", "property": "relaxed structure and formation energy", "method": {"name": "r²SCAN", "program": "dft", "known_error": "On oxides and halides in our tests, it missed measured formation enthalpies by 0.07 eV per atom and volumes by 1% on average. Its competing phases and elements may have used any of our builds. Put on one zero, their energies agreed within 0.13 meV per atom in nine of ten, but about one magnetic run in fifty ended in another state."}, "notes": ["A learned potential took the relaxation's first steps, and DFT finished it. No distortion of lower symmetry was looked for, except any that an order of spins or orbitals brings, so the crystal may be unstable against one.", "The hull is built from a list of measured and predicted phases of these elements, in the same method. Most of those were relaxed by a learned potential and then loosely by DFT, which in a few left the potential's cell as it was.", "In our tests the cohesive energies of 22 transition metals missed by 0.4 eV per atom on average, and a compound carries its elements' errors in proportion.", "A label such as Cu1 counts that element's sites, in the structure's order.", "Our list of phases has no other structure of this formula, so none was compared.", "The relaxed crystal is itself among the listed phases, one from the Materials Project.", "r²SCAN binds monovalent Cu in oxides too weakly against divalent Cu and the metal, by about 0.1 eV for each Cu atom in our test against measurement. So it makes Cu₂O unstable against CuO and Cu, though the real one is stable.", "Its gap is called direct or indirect in the zone of the magnetic cell, which is twice as large as the crystal's primitive cell and folds its bands.", "r²SCAN can choose the wrong magnetic order, or give one to a crystal that really has none."], "caution": "Some of these results are doubtful; see the notes after them.", "values": {"formation_energy_eV_per_atom": -2.208, "energy_above_hull_meV_per_atom": 65, "cohesive_energy_eV_per_atom": 5.12, "band_gap_eV": 0.4, "gap_is_direct": false, "least_direct_gap_eV": 0.67, "density_g_per_cm3": 6.26, "volume_Å3_per_atom": 13.65, "magnetic_order": "antiferromagnetic", "kind_of_order_is_decided_in_this_method": true, "net_moment_μB_per_formula_unit": 0.0, "dimensions_of_bonding": 3, "is_polar": false, "nearest_neighbours_Å": {"Cu–O": 1.85, "Cu–F": 1.97, "Y–O": 2.39, "Ba–O": 2.78}, "neighbours": {"Ba": "8 O (4 at 2.78, 2 at 2.89 and 2 at 2.95 Å) and 2 F at 2.99 Å", "Y": "8 O (4 at 2.39 and 4 at 2.43 Å) [YO₈ cube]", "Cu1": "2 O at 1.85 Å and 2 F at 1.97 Å [CuO₂F₂ square]", "Cu2": "5 O (2 at 1.91, 2 at 1.98 and 1 at 2.45 Å) [CuO₅ square pyramid]", "O1 and O2": "2 Cu at 1.91 to 1.98 Å (167 to 169° apart), 2 Y at 2.39 to 2.43 Å and 2 Ba at 2.89 to 2.95 Å", "O3": "2 Cu at 1.85 and 2.45 Å (180° apart) and 4 Ba at 2.78 Å", "F": "2 Cu at 1.97 Å (180° apart) and 4 Ba at 2.99 Å"}, "shortest_distances_of_other_pairs_Å": {"Y–Cu": 3.18, "Cu–Cu": 3.25, "Ba–Cu": 3.38, "Ba–Y": 3.62, "Ba–Ba": 3.8, "Y–Y": 3.8}, "lowest_mixture_of_other_formulas": [{"formula": "Ba2YCu4O8", "space_group": "Cmmm", "share_of_atoms": 0.385, "formation_energy_eV_per_atom": -1.899, "structure_is_from": "the Materials Project"}, {"formula": "Ba2YCu3O6", "space_group": "P4/mmm", "share_of_atoms": 0.308, "formation_energy_eV_per_atom": -2.131, "structure_is_from": "the Materials Project"}, {"formula": "BaF2", "space_group": "Fm-3m", "share_of_atoms": 0.115, "formation_energy_eV_per_atom": -4.183, "structure_is_from": "the Materials Project"}, {"formula": "BaY2CuO5", "space_group": "Pnma", "share_of_atoms": 0.115, "formation_energy_eV_per_atom": -2.987, "structure_is_from": "the Materials Project"}, {"formula": "CuO", "space_group": "C2/c", "share_of_atoms": 0.077, "formation_energy_eV_per_atom": -0.771, "structure_is_from": "the Materials Project"}], "energy_above_that_mixture_meV_per_atom": 65}, "structure": {"cell": {"a": 3.802, "b": 3.937, "c": 11.857}, "sites": [["Ba", "2q", 0, 0, 0.305], ["Y", "1a", 0, 0, 0], ["Cu", "1h", 0.5, 0.5, 0.5], ["Cu", "2t", 0.5, 0.5, 0.1371], ["O", "2r", 0, 0.5, 0.1195], ["O", "2s", 0.5, 0, 0.1217], ["O", "2t", 0.5, 0.5, 0.3439], ["F", "1d", 0.5, 0, 0.5]], "relaxed_in": "r²SCAN", "before_relaxation": {"source": "a calculated one from the Alexandria database", "space_group": "Pmmm", "cell": {"a": 3.817, "b": 3.996, "c": 12.048}, "sites": [["Ba", "2q", 0, 0, 0.3058], ["Y", "1a", 0, 0, 0], ["Cu", "1h", 0.5, 0.5, 0.5], ["Cu", "2t", 0.5, 0.5, 0.1379], ["O", "2r", 0, 0.5, 0.1169], ["O", "2s", 0.5, 0, 0.122], ["O", "2t", 0.5, 0.5, 0.3446], ["F", "1d", 0.5, 0, 0.5]]}}, "notes_on_the_results": {"notes": ["Through its 8 O and 2 F, Ba shares faces with 4 Ba, 1 Y and 4 Cu, edges with 1 Ba and 4 Cu, and corners with 6 Ba and 4 Y. Through its 8 O, Y shares faces with 2 Ba, edges with 4 Y and 8 Cu, and corners with 8 Ba. Through its 2 O and 2 F, Cu1 shares edges with 8 Ba, and corners with 4 Cu (Cu–F/O–Cu 180°). Through its 5 O, Cu2 shares faces with 4 Ba, edges with 4 Y, and corners with 5 Cu (Cu–O–Cu 167 to 180°).", "The formation energy is relative to bcc Ba, hcp Y (ferromagnetic in r²SCAN, unlike the real metal; the moments lower that metal by about 40 meV per Y atom), fcc Cu, O₂ molecules and F₂ molecules.", "Without a U, the gap in r²SCAN of a compound with moments on an open d shell can be several times too narrow."]}, "run_times": {"relaxation_and_ground_state": ["The learned potential PET-MAD, first guess at the structure, which DFT may not use (13 atoms): 10 s on 4 vCPUs (AMD EPYC).", "r²SCAN single point, 7 runs (13 atoms): from 11 s (96 k-points, light settings) to 27 s (96 k-points, spin-polarised, light settings) on 4 vCPUs (AMD EPYC), summing to 2.1 min.", "r²SCAN single point, 19 runs (spin-polarised): from 9 s (26 atoms, 48 k-points, light settings) to 40 s (13 atoms, 486 k-points) on 16 vCPUs (AMD EPYC), summing to 6.7 min.", "r²SCAN relaxation, 6 runs: from 18 s (13 atoms, 486 k-points, 5 steps) to 29 s (13 atoms, 200 k-points, spin-polarised, 7 steps) on 16 vCPUs (AMD EPYC), summing to 2.4 min.", "r²SCAN single point with band energies, 3 runs (26 atoms, 100 k-points, spin-polarised): from 24 s (bands at 17 k-points) to 60 s (bands at 78 k-points) on 16 vCPUs (AMD EPYC), summing to 1.8 min.", "Together these used 3.1 vCPU-hours."]}}